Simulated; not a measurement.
{"material": "PtGa₂ on GaN(0001)", "family": "contacts to nitride semiconductors", "design": {"semiconductor": "GaN", "face": "(0001)", "contact": "PtGa2"}, "name": "PtGa₂ on GaN(0001)", "semiconductor": "GaN", "semiconductor_face": "(0001)", "contact": "PtGa2", "contact_structure": "fluorite type", "contact_space_group": "Fm-3m", "spin": "none, so any magnetic order is left out", "terminating_element": null, "segregated_element": null, "method": "Periodic cells of alternating semiconductor and contact, each with two interfaces and its own orientation of the contact, which takes the strain. The learned potential PET-MAD chose each cell's endings and arrangement. Our DFT code then relaxed all but the semiconductor's middle in r²SCAN (PAW, 480 eV). A barrier joins r²SCAN's Fermi level to the bulk's HSE06 band edges through the electrostatic potential in that middle, with spin–orbit coupling in the valence edge. It is the named face's, and the interface energy is the mean of that face's and the opposite one's. The interface energy is against the bulk semiconductor and the strained contact, whose strain energy is the learned potential's, at the chemical potentials given, which are in the middle of any range that is left free, and against the pure element for any added atoms. That with no reservoir has each cell at the potentials that favour it least, of those that the two crystals allow. A relaxation has settled once its forces are under 0.12 eV/Å and the next step promises under 0.03 eV, or once they are under 0.35 eV/Å and two steps have gained under 0.03 eV.", "check_against_measurements": {"summary": "This method failed its comparison with measurements on such contacts. Against published electron barriers of 13 contacts on GaN and AlN, it was 1.16 eV off (root mean square), though studies of n-type and p-type layers differ by more than that among themselves. Within one study, the difference between two contacts was 1.00 eV off, which is worse than the 0.42 eV of predicting none. AlGaN₂, BN, most compounds and interface energies are unchecked. That comparison came before the search was made to favour stoichiometric faces, and a rerun of most of its cases was still worse than predicting none. The calculated gaps of GaN and AlN are 3.15 and 5.61 eV, against a measured 3.43 (Liu et al., MRS Proceedings) and 6.02 (Physical Review B 82, 075208, 2010). So these values are this method's, and aren't known to be a real contact's.", "properties": {}}, "notes": ["with one cell, the barrier is that of the arrangement found, and another search could give a different one", "on this polar face the barrier is rough, as the potential's slope in the semiconductor's middle is followed in a straight line to the face", "every interface is clean and at 0 K; the search lets the outer 3 to 4 Å of each crystal mix, which for a reactive metal can take up most or all of the contact, as that may be only 11 Å thick", "the search is short and can miss the lowest arrangement, and the barriers have no image lowering or band bending", "the k-mesh is shifted to leave out the zone's centre, so states at a band's very edge aren't sampled; a negative barrier means that the Fermi level lies in the band, and its size is rough", "VASP supplied the band edges' small steps from the k-mesh to the true extrema, and the spin–orbit shift", "in choosing the cells, any more or less N than a stoichiometric face has was priced at whichever end of the semiconductor's range of chemical potentials favours it least", "the search could add or remove outer atoms, so the element that meets the contact needn't be the one that usually ends this face"], "electron_barrier_eV": 0.89, "hole_barrier_eV": 2.27, "hse06_band_gap_eV": 3.15, "interface_energy_J_per_m2": 1.48, "interface_energy_with_no_reservoir_J_per_m2": 1.48, "values_are": "means over the cells", "cells_without_a_result": 0, "barrier_standard_error_eV": 0.27, "barrier_standard_error_is": "from the 0.27 eV by which such a contact's cells usually scatter", "chemical_potentials_against_the_elements_eV": {"Ga": -0.47, "N": -0.83, "Pt": -0.95}, "cells": [{"contact_face": "(111)", "contact_strains_percent": [0.5, 0.5], "area_angstrom2": 61.6, "formula": "Ga95N63Pt16", "electron_barrier_eV": 0.89, "hole_barrier_eV": 2.27, "interface_energy_J_per_m2": 1.48, "rough_electron_barrier_at_the_opposite_face_eV": 1.42, "k_mesh": [4, 4, 1], "largest_force_eV_per_angstrom": 0.114, "relaxation_settled": true, "thickest_mixed_layer_angstrom": 0.0, "contact_atoms": 48, "contact_atoms_over_3.6_angstrom_from_the_semiconductors": 32, "structure_from_the_learned_potential": {"lattice_angstrom": [[-1.594, 8.284, 0.0], [-6.377, -5.523, 0.0], [1.842, -3.068, 36.93]], "species": ["Ga", "Ga", "Ga", "Ga", "Pt", "Pt", "Pt", "Pt", "Ga", "Ga", "Ga", "Ga", "N", "N", "N", "N", "N", "N", "N", "Ga", "Ga", "Ga", "Ga", "Ga", "Ga", "Ga", "N", "N", "N", "N", "N", "N", "N", "Ga", "Ga", "Ga", "Ga", "Ga", "Ga", "Ga", "N", "N", "N", "N", "N", "N", "N", "Ga", "Ga", "Ga", "Ga", "Ga", "Ga", "Ga", "N", "N", "N", "N", "N", "N", "N", "Ga", "Ga", "Ga", "Ga", "Ga", "Ga", "Ga", "N", "N", "N", "N", "N", "N", "N", "Ga", "Ga", "Ga", "Ga", "Ga", "Ga", "Ga", "N", "N", "N", "N", "N", "N", "N", "Ga", "Ga", "Ga", "Ga", "Ga", "Ga", "Ga", "N", "N", "N", "N", "N", "N", "N", "Ga", "Ga", "Ga", "Ga", "Ga", "Ga", "Ga", "N", "N", "N", "N", "N", "N", "N", "Ga", "Ga", "Ga", "Ga", "Ga", "Ga", "Ga", "N", "Ga", "N", "N", "N", "N", "N", "N", "Ga", "Ga", "Ga", "Ga", "Ga", "Ga", "Ga", "Ga", "Ga", "Ga", "Pt", "Pt", "Pt", "Pt", "Ga", "Ga", "Ga", "Ga", "Ga", "Ga", "Ga", "Ga", "Pt", "Pt", "Pt", "Pt", "Ga", "Ga", "Ga", "Ga", "Ga", "Ga", "Ga", "Ga", "Pt", "Pt", "Pt", "Pt", "Ga", "Ga", "Ga", "Ga"], "cartesian_positions_angstrom": [[-3.993, 4.096, -14.346], [-6.948, 1.326, -14.345], [-6.22, -3.081, -14.009], [-2.992, -0.2, -12.568], [-1.478, 4.463, -13.907], [-4.352, 1.527, -13.796], [-4.061, -2.568, -12.954], [-0.334, 0.151, -12.922], [-2.098, 2.375, -12.641], [-2.995, 5.938, -12.567], [-5.646, 3.161, -12.462], [-5.776, -0.394, -12.63], [-1.608, 8.276, -10.718], [-1.671, 2.721, -10.74], [-4.88, 2.815, -10.674], [-6.3, -0.049, -10.737], [-3.131, 5.558, -10.654], [-4.727, -2.735, -10.722], [-3.17, -0.008, -10.602], [-1.556, 4.572, -10.122], [-6.361, -3.67, -10.158], [-6.416, 1.793, -10.056], [-4.758, 4.644, -10.031], [-3.267, 1.843, -10.048], [-1.569, -0.889, -9.972], [-4.74, -0.948, -9.988], [-1.58, 4.594, -8.143], [-6.37, -3.675, -8.157], [-6.388, 1.826, -8.105], [-4.771, 4.612, -8.083], [-3.207, 1.848, -8.1], [-1.584, -0.915, -8.046], [-4.778, -0.921, -8.058], [-1.588, 2.759, -7.492], [-3.167, 5.514, -7.456], [-3.187, 0.009, -7.44], [-4.795, 2.765, -7.461], [-7.961, 2.782, -7.46], [-6.384, -0.008, -7.454], [-4.786, -2.768, -7.457], [-4.784, -2.764, -5.506], [-6.38, -0.001, -5.505], [-3.188, 0.002, -5.496], [-4.785, 2.76, -5.509], [0.005, 0.006, -5.508], [-1.592, 2.758, -5.528], [-3.18, 5.518, -5.506], [-6.378, -3.679, -4.867], [-1.591, 4.596, -4.867], [-4.783, -0.921, -4.868], [-6.376, 1.841, -4.867], [-1.59, -0.921, -4.87], [-3.186, 1.845, -4.87], [-4.78, 4.602, -4.87], [-6.377, -3.682, -2.917], [-1.594, 4.602, -2.917], [-4.783, -0.92, -2.917], [-6.377, 1.841, -2.917], [-1.594, -0.92, -2.917], [-3.188, 1.841, -2.917], [-4.783, 4.602, -2.917], [-4.783, -2.761, -2.277], [-6.377, 0.0, -2.277], [-3.188, 0.0, -2.277], [-4.783, 2.761, -2.277], [0.0, 0.0, -2.277], [-1.594, 2.761, -2.277], [-3.188, 5.522, -2.277], [-4.783, -2.761, -0.32], [-6.377, 0.0, -0.32], [-3.188, 0.0, -0.32], [-4.783, 2.761, -0.32], [0.0, 0.0, -0.32], [-1.594, 2.761, -0.32], [-3.188, 5.522, -0.32], [-6.377, -3.682, 0.32], [-1.594, 4.602, 0.32], [-4.783, -0.92, 0.32], [-6.377, 1.841, 0.32], [-1.594, -0.92, 0.32], [-3.188, 1.841, 0.32], [-4.783, 4.602, 0.32], [-6.377, -3.682, 2.277], [-1.594, 4.602, 2.277], [-4.783, -0.92, 2.277], [-6.377, 1.841, 2.277], [-1.594, -0.92, 2.277], [-3.188, 1.841, 2.277], [-4.783, 4.602, 2.277], [-4.783, -2.761, 2.917], [-6.377, 0.0, 2.917], [-3.188, 0.0, 2.917], [-4.783, 2.761, 2.917], [0.0, 0.0, 2.917], [-1.594, 2.761, 2.917], [-3.188, 5.522, 2.917], [-4.786, -2.769, 4.876], [-6.378, -0.003, 4.879], [-3.188, 0.001, 4.879], [-4.785, 2.762, 4.878], [-0.005, 0.004, 4.876], [-1.589, 2.76, 4.877], [-3.19, 5.522, 4.878], [-6.378, -3.682, 5.52], [-1.598, 4.599, 5.504], [-4.78, -0.93, 5.495], [-6.386, 1.843, 5.494], [-1.592, -0.921, 5.504], [-3.184, 1.847, 5.496], [-4.784, 4.605, 5.504], [-3.178, 1.86, 7.459], [-4.772, -0.943, 7.457], [-1.596, -0.923, 7.472], [-6.379, -3.684, 7.495], [-4.782, 4.602, 7.471], [-6.402, 1.841, 7.455], [-1.599, 4.601, 7.471], [-3.191, 0.017, 8.047], [-3.191, 5.523, 8.092], [-1.585, 2.773, 8.125], [-6.363, -0.008, 8.04], [-6.394, -5.52, 8.124], [-4.778, -2.779, 8.122], [-4.8, 2.751, 8.045], [-3.197, 0.072, 9.999], [-1.524, 4.669, 10.705], [-3.194, 5.523, 10.083], [-1.575, 2.809, 10.114], [-6.432, -5.531, 10.114], [-6.316, -0.033, 9.985], [-4.847, 2.718, 9.992], [-4.75, -2.806, 10.111], [-1.689, -0.889, 10.714], [-4.698, -0.933, 10.661], [-3.229, 1.928, 10.675], [-6.436, 1.76, 10.674], [-6.377, -3.682, 10.861], [-4.764, 4.501, 10.715], [-5.537, -1.423, 13.034], [-3.179, 5.533, 12.852], [-2.347, 1.426, 13.044], [-6.413, 2.78, 13.046], [-3.12, -0.904, 13.259], [-7.17, 0.428, 13.19], [-6.36, -3.677, 13.499], [-4.008, 3.265, 13.207], [-3.942, -3.204, 14.379], [-0.795, -0.476, 14.373], [-4.763, 0.923, 14.292], [-1.59, 3.723, 14.297], [-7.151, 0.487, 15.903], [-3.978, 3.233, 15.908], [-6.34, -3.693, 16.08], [-3.162, -0.922, 15.98], [-1.616, 3.75, 16.809], [-4.787, 0.959, 16.825], [-0.77, -0.512, 16.911], [-3.912, -3.238, 16.925], [-6.355, 2.761, 17.79], [-3.156, 5.517, 17.829], [-5.562, -1.366, 17.553], [-2.37, 1.4, 17.558], [-1.58, 3.724, 19.355], [-4.814, 0.969, 19.395], [-0.639, -0.632, 19.471], [-3.789, -3.402, 19.488], [-2.374, 1.373, 20.083], [-5.497, -1.412, 20.081], [-3.068, 5.436, 20.491], [-6.301, 2.672, 20.502], [-7.121, 0.11, 21.502], [-3.753, 3.18, 21.457], [-6.354, -3.692, 20.612], [-3.116, -0.941, 20.765]]}, "structure_relaxed_in_r2scan": {"lattice_angstrom": [[-1.594, 8.284, 0.0], [-6.377, -5.523, 0.0], [1.813, -2.989, 36.909]], "species": ["Ga", "Ga", "Ga", "Ga", "Pt", "Pt", "Pt", "Pt", "Ga", "Ga", "Ga", "Ga", "N", "N", "N", "N", "N", "N", "N", "Ga", "Ga", "Ga", "Ga", "Ga", "Ga", "Ga", "N", "N", "N", "N", "N", "N", "N", "Ga", "Ga", "Ga", "Ga", "Ga", "Ga", "Ga", "N", "N", "N", "N", "N", "N", "N", "Ga", "Ga", "Ga", "Ga", "Ga", "Ga", "Ga", "N", "N", "N", "N", "N", "N", "N", "Ga", "Ga", "Ga", "Ga", "Ga", "Ga", "Ga", "N", "N", "N", "N", "N", "N", "N", "Ga", "Ga", "Ga", "Ga", "Ga", "Ga", "Ga", "N", "N", "N", "N", "N", "N", "N", "Ga", "Ga", "Ga", "Ga", "Ga", "Ga", "Ga", "N", "N", "N", "N", "N", "N", "N", "Ga", "Ga", "Ga", "Ga", "Ga", "Ga", "Ga", "N", "N", "N", "N", "N", "N", "N", "Ga", "Ga", "Ga", "Ga", "Ga", "Ga", "Ga", "N", "Ga", "N", "N", "N", "N", "N", "N", "Ga", "Ga", "Ga", "Ga", "Ga", "Ga", "Ga", "Ga", "Ga", "Ga", "Pt", "Pt", "Pt", "Pt", "Ga", "Ga", "Ga", "Ga", "Ga", "Ga", "Ga", "Ga", "Pt", "Pt", "Pt", "Pt", "Ga", "Ga", "Ga", "Ga", "Ga", "Ga", "Ga", "Ga", "Pt", "Pt", "Pt", "Pt", "Ga", "Ga", "Ga", "Ga"], "cartesian_positions_angstrom": [[-3.982, 4.094, -14.286], [-6.94, 1.332, -14.317], [-6.236, -3.035, -14.01], [-2.985, -0.167, -12.536], [-1.493, 4.482, -13.865], [-4.341, 1.523, -13.779], [-4.073, -2.541, -12.951], [-0.331, 0.162, -12.922], [-2.064, 2.349, -12.623], [-3.037, 5.96, -12.566], [-5.687, 3.176, -12.484], [-5.766, -0.414, -12.625], [-1.612, 8.278, -10.702], [-1.673, 2.717, -10.726], [-4.89, 2.819, -10.697], [-6.297, -0.05, -10.746], [-3.134, 5.565, -10.656], [-4.736, -2.736, -10.706], [-3.174, -0.012, -10.582], [-1.559, 4.573, -10.134], [-6.363, -3.673, -10.146], [-6.418, 1.797, -10.064], [-4.765, 4.647, -10.041], [-3.278, 1.844, -10.049], [-1.569, -0.888, -9.963], [-4.745, -0.955, -9.981], [-1.581, 4.595, -8.148], [-6.373, -3.676, -8.147], [-6.389, 1.825, -8.107], [-4.771, 4.611, -8.086], [-3.214, 1.848, -8.1], [-1.588, -0.915, -8.037], [-4.78, -0.923, -8.05], [-1.593, 2.76, -7.496], [-3.168, 5.512, -7.459], [-3.191, 0.01, -7.439], [-4.798, 2.766, -7.463], [-7.961, 2.779, -7.46], [-6.387, -0.009, -7.455], [-4.786, -2.77, -7.458], [-4.784, -2.765, -5.504], [-6.382, -0.001, -5.504], [-3.188, 0.004, -5.493], [-4.788, 2.761, -5.51], [0.005, 0.007, -5.507], [-1.594, 2.76, -5.529], [-3.182, 5.518, -5.505], [-6.38, -3.678, -4.87], [-1.594, 4.596, -4.869], [-4.784, -0.921, -4.871], [-6.378, 1.841, -4.869], [-1.59, -0.921, -4.874], [-3.188, 1.846, -4.873], [-4.782, 4.602, -4.872], [-6.377, -3.682, -2.917], [-1.594, 4.602, -2.917], [-4.783, -0.92, -2.917], [-6.377, 1.841, -2.917], [-1.594, -0.92, -2.917], [-3.188, 1.841, -2.917], [-4.783, 4.602, -2.917], [-4.783, -2.761, -2.277], [-6.377, 0.0, -2.277], [-3.188, 0.0, -2.277], [-4.783, 2.761, -2.277], [0.0, 0.0, -2.277], [-1.594, 2.761, -2.277], [-3.188, 5.522, -2.277], [-4.783, -2.761, -0.32], [-6.377, 0.0, -0.32], [-3.188, 0.0, -0.32], [-4.783, 2.761, -0.32], [0.0, 0.0, -0.32], [-1.594, 2.761, -0.32], [-3.188, 5.522, -0.32], [-6.377, -3.682, 0.32], [-1.594, 4.602, 0.32], [-4.783, -0.92, 0.32], [-6.377, 1.841, 0.32], [-1.594, -0.92, 0.32], [-3.188, 1.841, 0.32], [-4.783, 4.602, 0.32], [-6.377, -3.682, 2.277], [-1.594, 4.602, 2.277], [-4.783, -0.92, 2.277], [-6.377, 1.841, 2.277], [-1.594, -0.92, 2.277], [-3.188, 1.841, 2.277], [-4.783, 4.602, 2.277], [-4.783, -2.761, 2.917], [-6.377, 0.0, 2.917], [-3.188, 0.0, 2.917], [-4.783, 2.761, 2.917], [0.0, 0.0, 2.917], [-1.594, 2.761, 2.917], [-3.188, 5.522, 2.917], [-4.784, -2.769, 4.872], [-6.374, -0.002, 4.875], [-3.185, 0.0, 4.875], [-4.782, 2.761, 4.875], [-0.002, 0.004, 4.872], [-1.586, 2.76, 4.872], [-3.188, 5.521, 4.872], [-6.375, -3.683, 5.52], [-1.595, 4.599, 5.501], [-4.778, -0.931, 5.495], [-6.384, 1.843, 5.497], [-1.588, -0.922, 5.502], [-3.18, 1.847, 5.496], [-4.783, 4.604, 5.503], [-3.171, 1.859, 7.452], [-4.768, -0.947, 7.45], [-1.588, -0.926, 7.46], [-6.373, -3.684, 7.49], [-4.778, 4.6, 7.463], [-6.397, 1.844, 7.453], [-1.593, 4.602, 7.458], [-3.184, 0.012, 8.044], [-3.185, 5.52, 8.093], [-1.576, 2.777, 8.128], [-6.358, -0.009, 8.044], [-6.394, -5.522, 8.134], [-4.772, -2.784, 8.132], [-4.792, 2.75, 8.054], [-3.184, 0.063, 9.979], [-1.507, 4.672, 10.726], [-3.181, 5.515, 10.072], [-1.56, 2.816, 10.108], [-6.432, -5.537, 10.115], [-6.301, -0.034, 9.979], [-4.83, 2.712, 9.996], [-4.738, -2.818, 10.114], [-1.69, -0.901, 10.733], [-4.681, -0.935, 10.666], [-3.208, 1.913, 10.662], [-6.426, 1.758, 10.681], [-6.372, -3.688, 10.884], [-4.748, 4.495, 10.734], [-5.526, -1.442, 13.004], [-3.162, 5.528, 12.827], [-2.346, 1.459, 13.009], [-6.42, 2.76, 13.023], [-3.102, -0.905, 13.205], [-7.168, 0.386, 13.214], [-6.364, -3.699, 13.524], [-4.028, 3.277, 13.25], [-3.964, -3.228, 14.382], [-0.806, -0.494, 14.375], [-4.767, 0.882, 14.318], [-1.584, 3.687, 14.328], [-7.172, 0.466, 15.921], [-3.989, 3.19, 15.932], [-6.339, -3.75, 16.084], [-3.161, -0.971, 15.955], [-1.633, 3.7, 16.86], [-4.796, 0.894, 16.883], [-0.787, -0.566, 16.944], [-3.9, -3.29, 16.942], [-6.365, 2.715, 17.794], [-3.157, 5.468, 17.838], [-5.575, -1.46, 17.547], [-2.378, 1.325, 17.568], [-1.574, 3.781, 19.423], [-4.796, 1.05, 19.455], [-0.672, -0.522, 19.474], [-3.831, -3.312, 19.493], [-2.381, 1.443, 20.113], [-5.486, -1.325, 20.06], [-3.066, 5.503, 20.482], [-6.329, 2.763, 20.473], [-7.079, 0.197, 21.467], [-3.827, 3.19, 21.43], [-6.356, -3.611, 20.638], [-3.125, -0.886, 20.804]]}}], "run_times": ["structure search with the learned potential PET-MAD (174 atoms): 513 s on 16 vCPUs (Intel Xeon).", "r²SCAN relaxation in our DFT code (174 atoms): 172 s on 16 vCPUs (AMD EPYC).", "r²SCAN single point in our DFT code (174 atoms): 1,136 s on 16 vCPUs (AMD EPYC)."]}